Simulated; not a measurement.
{"formula": "HgZn2Te3", "space_group": "Cc", "property": "point defect", "of": {"defect": "Zn on Hg's site"}, "method": {"name": "r²SCAN+rVV10 supercell at one k-point, searched from several starting structures in PBEsol, corrected for its size, and set against HSE06's band edges", "program": "VASP 6.6.1, with our DFT code for the band edges and the permittivity, and pydefect 0.10.1 for the correction"}, "notes": ["Charges from +2 to −2 were calculated, in a supercell of 48 atoms whose images lie 11.6 Å apart. There, at one mean-value k-point, away from Γ, VASP relaxed 15 defect structures with PBEsol, and then, with r²SCAN+rVV10, the best at each charge that the defect held. A relaxation stops, often at its first step in the second functional, once it is predicted to gain under 4 meV more in the first or 8 meV in the second, and that gain is counted. One that runs out of steps may have up to 50 meV left. The size correction (after Kumagai and Oba) uses a static permittivity of 13.3 to 13.6 by axis.", "An electron that might trap itself beside it wasn't sought. Only the nearest neighbours are listed, so longer bonds may be left out.", "The remaining notes are on the crystal's structure and ground state.", "Without spin–orbit coupling, a narrow gap in r²SCAN+rVV10 of a compound of Sb, Te, Hg or Tl can be too wide as well as too narrow.", "With spin–orbit coupling a gap in r²SCAN+rVV10 is usually too narrow, so it needn't be nearer the real one than the gap without."], "structure": {"cell": {"a": 7.609, "b": 13.22, "c": 7.603, "beta": 109.23}, "sites": [["Hg", "4a", 0, 0.0868, 0], ["Zn", "4a", 0.0021, 0.2538, 0.5027], ["Zn", "4a", 0.0018, 0.417, 0.0013], ["Te", "4a", 0.1088, 0.418, 0.3689], ["Te", "4a", 0.1344, 0.2604, 0.871], ["Te", "4a", 0.1372, 0.0925, 0.3911]], "relaxed_in": "r²SCAN+rVV10", "starting_structure": "a calculated one from the Alexandria database"}, "values": {"host_band_gap_eV": 1.44, "stable_charges": [0], "transition_levels": [], "formation_energy_with_fermi_level_at_valence_band_top_eV": {"0": 0.05}, "formation_energy_with_fermi_level_in_mid_gap_eV": 0.05, "growth_for_these_energies": {"favours_the_defect": "most", "chemical_potentials_from_elements_at_0_K_eV": {"Zn": -0.75, "Hg": 0.0}, "in_equilibrium_with": ["solid HgTe from the Materials Project", "solid ZnTe from the Materials Project"]}}, "ground_state": {"method": "r²SCAN+rVV10", "program": "our DFT code", "energy_above_hull_meV_per_atom": 4, "magnetic_order": "none"}, "notes_on_the_results": {"notes": ["Aligned by the mean electrostatic potential, HSE06's valence-band top lies 0.23 eV below r²SCAN+rVV10's, and its conduction-band bottom 0.24 eV above r²SCAN+rVV10's, whose gap is 0.97 eV with the supercell's settings. These values leave out spin–orbit coupling, which narrows the ground state's gap by 0.26 eV. Unless it is said below, a deep level stays put while those edges move, so its depth changes by that edge's shift.", "The defect is neutral at every Fermi level, with no level in the gap.", "At a charge of 0, it has 4 Te at 2.67 Å, where Hg had 4 Te at 2.81 Å.", "These energies put the crystal 4 meV per atom above its competing phases of other formulas, which is within the functional's error, so it is taken as level with them, which narrows the chemical potentials' range or fixes them."], "on_the_method": {"known_error": "This sort of defect wasn't checked systematically, but donors' levels deeper than 0.1 eV were 0.4 eV from measured ones on average, and anion vacancies' 0.6 eV; formation energies were 0.5 eV off for Schottky and Frenkel pairs, nearly all in halides, and a like calculation of neutral oxygen vacancies was 0.8 eV off."}}, "run_times": {"this_property": ["Our DFT code, r²SCAN single point, 2 runs (12 atoms): 9 s (3×3×3 k-mesh) and 48 s (5×5×5 k-mesh) on 4 vCPUs.", "Our DFT code, r²SCAN single point with band energies (12 atoms, 4×4×4 k-mesh, bands at 94 k-points): 43 s on 4 vCPUs (Intel Xeon 6975P-C).", "Our DFT code, r²SCAN single point with band energies (12 atoms, 4×4×4 k-mesh, bands at 5 k-points): 3 s on one H100 GPU.", "Our DFT code, HSE06 single point (12 atoms, 36 k-points): 3.5 min on 16 vCPUs (Intel Xeon).", "Our DFT code, r²SCAN single point with band energies (12 atoms, 4×4×4 k-mesh, bands at 4 k-points): 14 s on 4 vCPUs (AMD EPYC 9R45).", "Our DFT code, r²SCAN DFPT Γ-point phonons, permittivity and Born charges with their ground state (12 atoms, 4×4×4 k-mesh, further k-points of its own for the field's response): 18 min on 4 vCPUs (Intel Xeon 6975P-C).", "pydefect, finite-size charge corrections, 12 runs: 2 s each on 4 vCPUs (AMD EPYC), summing to 24 s.", "Its runs, timed or not, include those on the perfect crystal, and any on an element, but not those behind its hull of competing phases."]}}